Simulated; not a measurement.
{"series": "Guests making the same hops into vacancies of amorphous Cu₅₀Ta₅₀, in which only the guest changes", "guest": "P", "host": "amorphous Cu₅₀Ta₅₀", "what": "One P atom on a site of Cu or Ta, hopping into a vacancy of that site's element beside it. A real glass needn't diffuse by vacancies, which can close up, above all when it's warm.", "method": "Plane-wave PAW DFT in our DFT code, in neutral cells at the host's own lattice, with a Gaussian smearing of 0.1 eV and no vibrational terms. r²SCAN relaxed the atoms to about 0.025 eV/Å, and ran climbing-image elastic bands to 0.06, at the one k-point (¼, ¼, ¼) and without the program's default test that a top has only one unstable direction. Its energies are single points with a search for lower electronic states, on a shifted 2×2×2 mesh, with a smooth cutoff centred on 510 eV, and are extrapolated to no smearing. PBEsol and RPBE have the same structures, scaled to the host's volume in that functional, with no relaxation or search of their own, so a very low barrier can come out negative. They start from r²SCAN's state, or for a foreign guest from V to Ni afresh, with a moment on it.", "search": "The learned potential PET-MAD-S 1.6 tried 24 random vacancies, each with up to three of its nearest like atoms. 12 stayed open at both ends of a hop with a barrier, and each took its easiest such hop. r²SCAN ran 10 of them for the host's own atom, and these are among those that it confirmed. So they aren't a fair sample of all its sites, and probably favour that atom over a guest. A guest starts from that atom's band. The potential also relaxed three bowed paths for it, and r²SCAN ran the lowest that went another way, if that was about as low. Other neighbours' hops, and the vacancy's way back round the guest, weren't tried.", "definitions": "The substitution energy is that of exchanging a host atom for the guest, with both elements as reservoirs. It and the binding count from any lower state to which the host relaxed once its atom was put back (host_settled_by_eV). A vacancy's formation energy is against its own element too. The binding is positive where the guest makes the vacancy cheaper to form. The barrier is the path's top over its start. The activation over the host's own atom is the guest's barrier, less that atom's on the same hop and less the binding. An element's reference is its crystal, relaxed in each functional: black P, which swells by over 30% in RPBE; face-centred cubic Cu; body-centred cubic Ta. A rate is (kT/h) exp(−barrier/kT), with that prefactor assumed, for a guest that is already at the start. It ignores the hop back, and so is no rate of diffusion. Neighbours lie within 0.45 Å of the sum of the two covalent radii. Charges and volumes are Bader's, and are null where the program warned of unstable basins at or beside the guest, and for Be, whose charges proved erratic. Moments are Hirshfeld's, and in a host that is otherwise no magnet a small one on the cell alone may be an artefact. atoms_near lists those within 3.6 Å of the guest, by their x, y and z from it in Å. band is at the one k-point, and gives each image's distance of the guest from its start in Å, and its energy in eV. Of the other bands, an unfinished one was usually stopped as too high, so its top is no saddle, and one to no well ends under 0.05 eV below its top. band's_warnings are the program's own codes. estimated_change_at_a_relaxed_volume_eV comes from the pressures and the bulk modulus, and isn't included in any value.", "lab_check": "This missed its check. In 14 cases in glasses of metals alone, changes between guests in the main method's mean activation over the host's own atom were set against those in measured activation energies of diffusion (Hahn et al., 1987; Dörner and Mehrer, 1991; Sharma et al., 1994; Faupel et al., 2003). They were off by a mean of 0.28 eV, or 99% of their measured size, and 3 of the 6 over 0.3 eV had the right sign. No barrier, binding, substitution energy or vacancy's energy was checked by itself.", "known_errors": "Sites differ, and one guest's barriers in one host scatter by a median 60% of their mean. A missed path leaves a barrier too high. Twice as many bowed paths from another seed moved 48 barriers by a mean of 0.000 eV (0.0% of their mean size). Going from the one k-point to the mesh moved 1309 barriers of voids and vacancies by a mean of 0.05 eV (5% of their mean size), and a 3×3×3 mesh then moved 16 voids' barriers by a mean of 0.02 eV (1% of their mean size). VASP's r²SCAN, on the same structures, differed from 23 barriers by a mean of 0.005 eV (0.5% of their mean size). The test of a top's order left 13 voids' barriers unchanged, 12 of them in metallic glasses. Three more, in trial cells of nitrides, gave no comparison, as the repeat found a lower start. No larger cell was tried.", "the_host": {"cells": "3 periodic cells with no surface, chosen from four or five for a low energy and no strong Bragg peak, though so small a cell can be partly ordered or demixed. Learned potentials quenched them from the melt (NEP89, under 1 GPa, at about 2 K/ps; PET-MAD-S 1.6 at about 50 K/ps). The learned PET-MAD-S 1.6 annealed each briefly and kept whichever of 550 or more local disturbances, swaps of unlike atoms among them, lowered it, and r²SCAN relaxed it to about zero stress. Such a glass can still settle further, and a deposited film can be more porous, less pure or crystalline.", "atoms_in_a_cell": {"Cu": 50, "Ta": 50}, "in_r²SCAN_without_spin": {"density_g_cm3": 13.54, "one_cell's_rough_bulk_modulus_GPa": 190, "states_at_the_Fermi_level_per_eV_and_atom": 0.66}}, "over_the_hops": {"on_Cu_sites": {"substitution_energy_eV": {"count": 2, "mean": {"r²SCAN": -1.5, "PBEsol": -1.58, "RPBE": -1.34}, "r²SCAN's_range": [-1.93, -1.07], "r²SCAN's_standard_error": 0.43, "methods'_agreement_beyond_0.05_eV": {"on_each_member's_sign": {"agree": 2, "disagree": 0}, "on_each_pair's_order": {"agree": 1, "disagree": 0}}}, "binding_to_the_vacancy_eV": {"count": 1, "mean": {"r²SCAN": 0.18, "PBEsol": 0.17, "RPBE": 0.14}, "methods'_agreement_beyond_0.05_eV": {"on_each_member's_sign": {"agree": 1, "disagree": 0}}}, "barrier_eV": {"count": 1, "mean": {"r²SCAN": 1.71, "PBEsol": 1.66, "RPBE": 1.51}, "methods'_agreement_beyond_0.05_eV": {"on_each_member's_sign": {"agree": 1, "disagree": 0}}}, "activation_over_the_host's_own_atom_eV": {"count": 1, "mean": {"r²SCAN": 0.39, "PBEsol": 0.39, "RPBE": 0.4}, "methods'_agreement_beyond_0.05_eV": {"on_each_member's_sign": {"agree": 1, "disagree": 0}}}}, "on_Ta_sites": {"substitution_energy_eV": {"count": 2, "mean": {"r²SCAN": -1.02, "PBEsol": -1.07, "RPBE": -0.88}, "r²SCAN's_range": [-1.52, -0.51], "r²SCAN's_standard_error": 0.5, "methods'_agreement_beyond_0.05_eV": {"on_each_member's_sign": {"agree": 2, "disagree": 0}, "on_each_pair's_order": {"agree": 1, "disagree": 0}}}, "binding_to_the_vacancy_eV": {"count": 1, "mean": {"r²SCAN": 0.05, "PBEsol": -0.02, "RPBE": 0.0}, "methods'_agreement_beyond_0.05_eV": {"on_each_member's_sign": {"agree": 0, "disagree": 0, "too_close_to_tell": 1}}}, "barrier_eV": {"count": 1, "mean": {"r²SCAN": 1.16, "PBEsol": 1.06, "RPBE": 1.11}, "methods'_agreement_beyond_0.05_eV": {"on_each_member's_sign": {"agree": 1, "disagree": 0}}}, "activation_over_the_host's_own_atom_eV": {"count": 1, "mean": {"r²SCAN": 0.48, "PBEsol": 0.5, "RPBE": 0.5}, "methods'_agreement_beyond_0.05_eV": {"on_each_member's_sign": {"agree": 1, "disagree": 0}}}}}, "hops": [{"hop": 1, "cell": 1, "between_sites_of": "Cu", "no_barrier": "From both sites the guest relaxed to within 1 Å of one place, so it makes no hop between them.", "no_binding": "The guest's places with and without the vacancy are 2.2 Å apart, so the difference between two sites would count as binding.", "doubts": ["At the start, the guest lies over 1 Å from its place in the hop of the host's own atom."], "substitution_energy_eV": {"r²SCAN": -1.07, "PBEsol": -1.17, "RPBE": -0.93}, "barrier_of_the_host's_own_atom_eV": {"r²SCAN": 0.41, "PBEsol": 0.36, "RPBE": 0.22}, "vacancy's_formation_energy_with_no_guest_eV": {"r²SCAN": 1.81, "PBEsol": 1.83, "RPBE": 1.63}, "in_r²SCAN": {"with_no_vacancy": {"distance_from_the_site_Å": 0.4, "neighbours": {"Cu": {"count": 4, "shortest_Å": 2.3, "mean_Å": 2.48}, "Ta": {"count": 6, "shortest_Å": 2.57, "mean_Å": 2.75}}, "charge_e": -1.19, "volume_Å³": 16.8, "moment_μB": 0.0}, "at_the_start": {"neighbours": {"Ta": {"count": 9, "shortest_Å": 2.56, "mean_Å": 2.69}}, "charge_e": -1.66, "volume_Å³": 18.7, "moment_μB": 0.0, "atoms_near": "Ta 2.16 -0.06 1.38; Ta 0.92 -2.26 -0.79; Ta -2.14 -1.34 -0.56; Ta -2.01 1.64 -0.14; Ta 0.23 2.19 1.44; Ta -0.73 -0.13 -2.63; Ta 2.18 0.20 -1.73; Ta 0.03 -2.00 1.98; Ta -1.69 0.19 2.36; Cu -0.41 2.53 -2.34"}}}, {"hop": 2, "cell": 1, "between_sites_of": "Ta", "doubts": ["Some of these results are doubtful; see the notes after them."], "barrier_eV": {"r²SCAN": 1.16, "PBEsol": 1.06, "RPBE": 1.11}, "end_over_start_eV": {"r²SCAN": 0.53, "PBEsol": 0.47, "RPBE": 0.49}, "substitution_energy_eV": {"r²SCAN": -0.51, "PBEsol": -0.56, "RPBE": -0.43}, "binding_to_the_vacancy_eV": {"r²SCAN": 0.05, "PBEsol": -0.02, "RPBE": 0.0}, "activation_over_the_host's_own_atom_eV": {"r²SCAN": 0.48, "PBEsol": 0.5, "RPBE": 0.5}, "barrier_of_the_host's_own_atom_eV": {"r²SCAN": 0.62, "PBEsol": 0.58, "RPBE": 0.61}, "vacancy's_formation_energy_with_no_guest_eV": {"r²SCAN": 2.24, "PBEsol": 2.27, "RPBE": 2.0}, "log10_of_the_hop's_rate_per_s": {"100 °C": {"r²SCAN": -2.8, "PBEsol": -1.4, "RPBE": -2.0, "spread": 1.4}, "400 °C": {"r²SCAN": 4.5, "PBEsol": 5.2, "RPBE": 4.9, "spread": 0.7}}, "in_r²SCAN": {"with_no_vacancy": {"distance_from_the_site_Å": 0.8, "neighbours": {"Cu": {"count": 2, "shortest_Å": 2.45, "mean_Å": 2.53}, "Ta": {"count": 7, "shortest_Å": 2.52, "mean_Å": 2.7}}, "charge_e": -1.31, "volume_Å³": 17.6, "moment_μB": 0.0}, "at_the_start": {"neighbours": {"Cu": {"count": 2, "shortest_Å": 2.42, "mean_Å": 2.56}, "Ta": {"count": 7, "shortest_Å": 2.57, "mean_Å": 2.69}}, "charge_e": -1.34, "volume_Å³": 18.6, "moment_μB": 0.0, "atoms_near": "Cu -0.56 -1.15 2.05; Ta -2.51 0.13 0.55; Ta 1.91 1.79 -0.20; Ta 1.98 -1.42 -0.97; Ta -0.24 1.62 2.07; Ta -0.88 2.48 -0.46; Cu 0.58 0.98 -2.44; Ta -1.90 -0.01 -2.03; Ta 1.95 -0.21 2.20; Cu 1.19 -2.66 1.13; Cu 0.27 -1.31 -3.00"}, "at_the_top": {"neighbours": {"Cu": {"count": 3, "shortest_Å": 2.49, "mean_Å": 2.56}, "Ta": {"count": 4, "shortest_Å": 2.54, "mean_Å": 2.7}}, "charge_e": -0.99, "volume_Å³": 19.6, "moment_μB": 0.0, "atoms_near": "Cu 0.45 0.10 -2.44; Cu -0.38 0.01 2.49; Ta 2.36 -0.75 -0.58; Ta -2.09 1.32 0.91; Cu 1.38 -1.52 1.73; Ta 1.60 2.27 0.20; Ta -1.79 1.42 -1.68; Ta 0.19 -3.23 0.23; Cu 0.54 2.47 -2.43; Ta 0.57 -2.48 -2.47; Ta -3.35 -0.97 -0.75"}, "moving_most_across_the_top": "the guest", "at_the_end": {"neighbours": {"Cu": {"count": 2, "shortest_Å": 2.29, "mean_Å": 2.31}, "Ta": {"count": 6, "shortest_Å": 2.61, "mean_Å": 2.76}}, "charge_e": -1.14, "volume_Å³": 19.3, "moment_μB": 0.0}, "jump_Å": 2.88, "neighbours_left_behind": 7, "other_atoms_that_moved_over_1_Å": ["Ta 1.2"], "band": [[0.0, 0.0], [0.1, 0.1], [1.3], [2.3, 0.35], [2.7, 0.58], [2.8, 0.49], [2.9, 0.45]], "band's_warnings": ["neb_end_point"], "other_bands'_tops_eV": ["1.33 (unfinished)"], "moved_with_spin": false, "rise_in_the_cell's_pressure_from_start_to_top_GPa": -0.3, "estimated_change_at_a_relaxed_volume_eV": {"barrier": -0.02}}, "notes_on_the_results": {"doubts": ["At the start, a host atom lies over 1 Å from its place in the hop of the host's own atom."]}}, {"hop": 3, "cell": 2, "between_sites_of": "Ta", "no_barrier": "The guest hardly rests at its start, as its path rises by under 0.05 eV, on the band or in the single points.", "no_binding": "The pair falls from its start with hardly any barrier, so that is no resting place.", "substitution_energy_eV": {"r²SCAN": -1.52, "PBEsol": -1.58, "RPBE": -1.32}, "barrier_of_the_host's_own_atom_eV": {"r²SCAN": 0.22, "PBEsol": 0.18, "RPBE": 0.2}, "vacancy's_formation_energy_with_no_guest_eV": {"r²SCAN": 2.41, "PBEsol": 2.34, "RPBE": 2.19}, "in_r²SCAN": {"with_no_vacancy": {"distance_from_the_site_Å": 0.6, "neighbours": {"Cu": {"count": 3, "shortest_Å": 2.35, "mean_Å": 2.54}, "Ta": {"count": 6, "shortest_Å": 2.54, "mean_Å": 2.66}}, "charge_e": -1.28, "volume_Å³": 17.3, "moment_μB": 0.0}, "at_the_start": {"neighbours": {"Cu": {"count": 3, "shortest_Å": 2.37, "mean_Å": 2.47}, "Ta": {"count": 5, "shortest_Å": 2.62, "mean_Å": 2.68}}, "charge_e": -1.09, "volume_Å³": 18.3, "moment_μB": 0.0, "atoms_near": "Cu 2.17 0.62 -0.74; Cu -1.88 1.64 -0.19; Cu 0.57 -1.16 2.17; Ta -0.50 -2.57 0.14; Ta 0.10 1.50 -2.18; Ta -2.10 -0.55 -1.53; Ta 0.63 -1.33 -2.21; Ta 0.56 2.76 0.37; Cu 0.62 1.19 2.53; Cu -1.64 1.97 2.12; Cu 3.01 -0.96 1.54; Cu 2.78 1.61 1.43"}}}, {"hop": 4, "cell": 3, "between_sites_of": "Cu", "barrier_eV": {"r²SCAN": 1.71, "PBEsol": 1.66, "RPBE": 1.51}, "end_over_start_eV": {"r²SCAN": 0.23, "PBEsol": 0.26, "RPBE": 0.18}, "substitution_energy_eV": {"r²SCAN": -1.93, "PBEsol": -1.98, "RPBE": -1.75}, "binding_to_the_vacancy_eV": {"r²SCAN": 0.18, "PBEsol": 0.17, "RPBE": 0.14}, "activation_over_the_host's_own_atom_eV": {"r²SCAN": 0.39, "PBEsol": 0.39, "RPBE": 0.4}, "barrier_of_the_host's_own_atom_eV": {"r²SCAN": 1.14, "PBEsol": 1.1, "RPBE": 0.97}, "vacancy's_formation_energy_with_no_guest_eV": {"r²SCAN": 0.45, "PBEsol": 0.48, "RPBE": 0.47}, "log10_of_the_hop's_rate_per_s": {"100 °C": {"r²SCAN": -10.2, "PBEsol": -9.5, "RPBE": -7.5, "spread": 2.7}, "400 °C": {"r²SCAN": 0.3, "PBEsol": 0.8, "RPBE": 1.9, "spread": 1.6}}, "in_r²SCAN": {"with_no_vacancy": {"distance_from_the_site_Å": 0.2, "neighbours": {"Cu": {"count": 4, "shortest_Å": 2.31, "mean_Å": 2.51}, "Ta": {"count": 5, "shortest_Å": 2.47, "mean_Å": 2.56}}, "charge_e": -1.25, "volume_Å³": 16.0, "moment_μB": 0.0}, "at_the_start": {"neighbours": {"Cu": {"count": 4, "shortest_Å": 2.31, "mean_Å": 2.48}, "Ta": {"count": 5, "shortest_Å": 2.48, "mean_Å": 2.57}}, "charge_e": -1.28, "volume_Å³": 16.2, "moment_μB": 0.0, "atoms_near": "Cu -0.54 0.64 -2.15; Ta -1.17 0.12 2.18; Cu 1.31 1.46 1.55; Ta 1.68 -1.38 1.31; Ta 1.38 -1.06 -1.86; Cu 1.39 1.95 -0.88; Cu -1.07 -2.18 0.84; Ta -2.55 -0.13 -0.63; Ta -1.08 2.44 -0.07; Cu -1.10 -2.30 -1.58; Ta 3.41 0.34 -0.10; Cu 0.94 -0.07 3.44"}, "at_the_top": {"neighbours": {"Cu": {"count": 2, "shortest_Å": 2.18, "mean_Å": 2.2}, "Ta": {"count": 5, "shortest_Å": 2.41, "mean_Å": 2.66}}, "charge_e": -1.19, "volume_Å³": 17.3, "moment_μB": 0.0, "atoms_near": "Cu -1.42 -0.56 -1.56; Cu -1.82 -0.78 1.00; Ta 1.69 0.58 1.62; Ta 1.36 1.01 -1.78; Ta 0.52 -2.46 0.66; Ta -1.08 1.75 1.73; Ta -2.60 1.63 -0.63; Ta 3.10 -0.68 -0.62; Cu -0.64 2.51 -1.99; Ta -1.76 -3.04 -0.60; Ta 0.55 -2.50 -2.51"}, "moving_most_across_the_top": "the guest", "at_the_end": {"neighbours": {"Cu": {"count": 2, "shortest_Å": 2.26, "mean_Å": 2.29}, "Ta": {"count": 6, "shortest_Å": 2.42, "mean_Å": 2.62}}, "charge_e": -1.39, "volume_Å³": 17.3, "moment_μB": 0.0}, "jump_Å": 2.83, "neighbours_left_behind": 6, "other_atoms_that_moved_over_1_Å": [], "band": [[0.0, 0.0], [0.3, 0.17], [0.7, 0.6], [1.4, 1.4], [1.8, 1.8], [2.4, 1.22], [2.7, 0.63], [2.8, 0.41]], "moved_with_spin": false, "rise_in_the_cell's_pressure_from_start_to_top_GPa": 0.52, "estimated_change_at_a_relaxed_volume_eV": {"barrier": 0.03}}}], "run_times": ["r²SCAN relaxations and elastic bands in our DFT code, for a hop into a vacancy, 3 runs (99 atoms): 32 to 36 s each on one H200.", "searches for lower electronic states, and single points in r²SCAN, PBEsol and RPBE, in our DFT code, 6 runs (99 to 100 atoms): 49 to 163 s each on one H200.", "a search for paths on the learned potential PET-MAD-S 1.6, 4 runs (99 atoms): 523 to 840 s each on 4 vCPUs (AMD EPYC).", "r²SCAN relaxations and elastic bands in our DFT code, for a hop into a vacancy, 5 runs (99 atoms): 17 to 128 s each on one H100.", "searches for lower electronic states, and single points in r²SCAN, PBEsol and RPBE, in our DFT code, 9 runs (99 to 100 atoms): 54 to 172 s each on one H100.", "r²SCAN relaxations in our DFT code, of a guest on the host's site, 4 runs (100 atoms): 261 to 335 s each on 8 vCPUs (AMD EPYC, AMD EPYC 9755, Intel Xeon).", "r²SCAN relaxation of an element's crystal in our DFT code, 3 runs (1 to 4 atoms): 9 to 27 s each on 8 vCPUs (AMD EPYC).", "PBEsol relaxation of an element's crystal in our DFT code, 3 runs (1 to 4 atoms): 7 to 21 s each on 8 vCPUs (AMD EPYC).", "RPBE relaxation of an element's crystal in our DFT code, 3 runs (1 to 4 atoms): 8 to 36 s each on 8 vCPUs (AMD EPYC)."]}